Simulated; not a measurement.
{"formula": "ZrTa4Ir5", "space_group": "P4/mmm", "property": "Mössbauer parameters", "of": {"nucleus": "193Ir"}, "method": {"name": "r²SCAN", "program": "dft", "known_error": "These runs use's own PAW data, which differ from the ground state's."}, "notes": ["Spin–orbit coupling is left out, which can move the gradients at and beside Ta and Ir. In our tests it moved some heavy elements' by next to nothing, and Bi's in Bi₂Se₃ by over half."], "caution": "Some of these results are doubtful; see the notes after them.", "structure": {"cell": {"a": 2.906, "c": 19.143}, "sites": [["Zr", "1a", 0, 0, 0], ["Ta", "2g", 0, 0, 0.2016], ["Ta", "2g", 0, 0, 0.4007], ["Ir", "1d", 0.5, 0.5, 0.5], ["Ir", "2h", 0.5, 0.5, 0.1068], ["Ir", "2h", 0.5, 0.5, 0.3006]], "relaxed_in": "r²SCAN", "starting_structure": "a calculated one from the Alexandria database"}, "values": {"sites": {"Ir1": {"isomer_shift_mm_per_s": 0.86, "quadrupole_splitting_mm_per_s": -0.89, "Vzz_1e21_V_per_m2": -5.8, "asymmetry": 0, "Vzz_axis": "along c"}, "Ir2": {"isomer_shift_mm_per_s": 1.12, "quadrupole_splitting_mm_per_s": 1.05, "Vzz_1e21_V_per_m2": 6.83, "asymmetry": 0, "Vzz_axis": "along c"}, "Ir3": {"isomer_shift_mm_per_s": 0.87, "quadrupole_splitting_mm_per_s": -0.18}}, "mean_isomer_shift_mm_per_s": 0.97}, "ground_state": {"method": "r²SCAN", "program": "dft", "energy_above_hull_meV_per_atom": 56, "magnetic_order": "none"}, "notes_on_the_results": {"notes": ["The parameters are for atoms at rest. Velocities are for the γ ray of 73 keV. The splitting has the sign of eQVzz, for the ground level's tabulated quadrupole moment Q of +751 mb (Stone, IAEA, INDC(NDS)-0833, 2021). A site's number counts its element's sites in the structure's order.", "At Ir2, a coarser mesh of k-points changes the quadrupole splitting by 0.12 mm/s.", "At Ir3, a coarser mesh of k-points changes the quadrupole splitting by 0.05 mm/s.", "So its gradient, in 10²¹ V/m², isn't given as a value: Vzz = −1.16 along c and η = 0.", "By Löwdin's projections in the DFT code, Ir1's d orbitals hold 7.91 electrons, and dxy + dx²−y² − (dxz + dyz)/2 − dz² is −0.02, with z along the axis of Vzz; Ir2's d orbitals hold 7.94 electrons, and dxy + dx²−y² − (dxz + dyz)/2 − dz² is −0.02, with z along the axis of Vzz; Ir3's d orbitals hold 7.92 electrons, and dxy + dx²−y² − (dxz + dyz)/2 − dz² is −0.02, with z along the axis of Vzz. These counts move charge from anions to cations, so they compare only between sites with like neighbours, and to about 0.03 electron. A positive imbalance makes Vzz more positive, but uneven p orbitals, which aren't counted, often outweigh it.", "The isomer shift is against Ir metal, from the density at the nucleus by a straight line that is fitted to the measured shifts of 7 sites. So few sites make the known error itself unsure, and five of them are complex ions, which we calculated in salts of our own choice."]}, "run_times": {"this_property": ["r²SCAN single point with electric field gradients (10 atoms, 2,352 k-points): 71 s on 4 vCPUs (Intel Xeon).", "r²SCAN single point with electric field gradients on a coarser k-mesh as a check (10 atoms, 1,156 k-points): 57 s on 4 vCPUs (Intel Xeon).", "r²SCAN single point (10 atoms, 576 k-points): 67 s on 4 vCPUs (Intel Xeon).", "Together these used 13 vCPU-minutes."]}}